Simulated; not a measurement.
{"formula": "K2SiO3", "space_group": "P2_1/c", "property": "relaxed structure and ground state", "method": {"name": "r²SCAN", "program": "VASP 6.6.1", "in_general": "The crystal is relaxed with density functional theory in VASP, a plane-wave PAW code, using r²SCAN, a meta-GGA functional, with spin. DFT starts from a learned potential's guess (PET-MAD or PET-OMat) where that lies near the starting structure, and from the starting structure too where the guess goes far. A few collinear magnetic orders are tried wherever a moment survives, and the relaxation keeps the starting symmetry unless such an order lowers it. All this is at 0 K, for perfectly ordered crystals, without zero-point energy, spin–orbit coupling, a Hubbard U or long-range dispersion forces. VASP gives the energies, forces and stresses, and our own optimiser moves the atoms and the cell, with the stress corrected for the finite cutoff."}, "values": {"volume_Å3_per_atom": 16.67, "density_g_per_cm3": 2.56, "formation_energy_eV_per_atom": -2.535, "cohesive_energy_eV_per_atom": 5.0, "band_gap_eV": 4.54, "least_direct_gap_eV": 4.55, "magnetic_order": "none"}, "structure": {"cell": {"a": 6.26, "b": 12.767, "c": 15.739, "beta": 107.36}, "sites": [["K", "4e", 0.0221, 0.1143, 0.4187], ["K", "4e", 0.1101, 0.1177, 0.8605], ["K", "4e", 0.1147, 0.6976, 0.3006], ["K", "4e", 0.2726, 0.5846, 0.5284], ["K", "4e", 0.3442, 0.5045, 0.7797], ["K", "4e", 0.4227, 0.643, 0.9976], ["Si", "4e", 0.1725, 0.1186, 0.636], ["Si", "4e", 0.2727, 0.1516, 0.1022], ["Si", "4e", 0.4691, 0.2462, 0.2865], ["O", "4e", 0.0623, 0.584, 0.8517], ["O", "4e", 0.1011, 0.0627, 0.1138], ["O", "4e", 0.1305, 0.2351, 0.5841], ["O", "4e", 0.2764, 0.7313, 0.6572], ["O", "4e", 0.2856, 0.0404, 0.5822], ["O", "4e", 0.3068, 0.196, 0.3375], ["O", "4e", 0.3508, 0.1428, 0.7372], ["O", "4e", 0.394, 0.1311, 0.0279], ["O", "4e", 0.4699, 0.17, 0.1999]], "relaxed_in": "r²SCAN", "starting_structure": "a measured one from the Crystallography Open Database", "before_relaxation": {"space_group": "P2_1/c", "cell": {"a": 6.27, "b": 12.808, "c": 15.788, "beta": 107.47}, "sites": [["K", "4e", 0.0203, 0.1136, 0.4194], ["K", "4e", 0.1092, 0.1185, 0.8619], ["K", "4e", 0.1189, 0.6938, 0.3005], ["K", "4e", 0.2738, 0.5856, 0.5283], ["K", "4e", 0.3442, 0.5062, 0.7802], ["K", "4e", 0.4253, 0.645, 0.9961], ["Si", "4e", 0.1718, 0.1206, 0.6372], ["Si", "4e", 0.2729, 0.1506, 0.1034], ["Si", "4e", 0.467, 0.245, 0.2875], ["O", "4e", 0.0604, 0.5869, 0.8501], ["O", "4e", 0.1018, 0.0627, 0.1131], ["O", "4e", 0.1327, 0.2363, 0.5846], ["O", "4e", 0.28, 0.7324, 0.655], ["O", "4e", 0.2825, 0.0426, 0.5838], ["O", "4e", 0.3049, 0.1966, 0.3375], ["O", "4e", 0.3492, 0.1441, 0.7373], ["O", "4e", 0.3991, 0.1306, 0.0325], ["O", "4e", 0.4681, 0.1689, 0.2026]]}}, "measured": ["Measured at an unlisted temperature: a = 6.270 Å, b = 12.808 Å, c = 15.788 Å and β = 107.47° (Revue de Chimie Minerale 18, 593, 1981; COD 1530995). The relaxed volume is 0.7% smaller. In the measured cell, the relaxed fractional coordinates put every atom within 0.07 Å of its measured place."], "notes_on_the_results": {"notes": ["Relaxed K₂SiO₃: space group P2_1/c, 72 atoms in the primitive cell, 16.67 Å³ per atom, 2.56 g/cm³", "Neighbours: K1 has 6 O at 2.69 to 2.93 Å. K2 has 6 O (5 at 2.71 to 2.81 and 1 at 3.22 Å). K3 has 6 O at 2.63 to 2.95 Å [2 more O at 3.46 to 3.54 Å]. K4 has 5 O at 2.57 to 2.86 Å [1 more O at 3.48 Å]. K5 has 6 O at 2.57 to 2.78 Å [1 more O at 3.43 Å]. K6 has 8 O at 2.73 to 3.61 Å, 2 K at 3.35 and 3.44 Å and 1 Si at 3.52 Å [1 more O at 4.13 Å]. Si1, Si2 and Si3 have 4 O at 1.59 to 1.68 Å [SiO₄ tetrahedron, angles 103 to 118°]. O1, O5 and O6 have 1 Si at 1.60 to 1.61 Å and 5 K at 2.57 to 3.22 Å. O2 has 1 Si at 1.61 Å and 5 K at 2.71 to 2.77 Å. O3 has 2 Si at 1.68 Å (133° apart) and 5 K (2 at 2.84 to 2.93 and 3 at 3.48 to 3.61 Å). O4 has 1 Si at 1.60 Å and 5 K (4 at 2.73 to 2.88 and 1 at 3.33 Å). O7 and O9 have 2 Si at 1.68 Å (130 to 132° apart) and 2 K at 2.63 to 2.81 Å. O8 has 1 Si at 1.59 Å and 4 K at 2.57 to 3.17 Å. The shortest Si–Si distance is 3.04 Å and K–Si 3.23 Å.", "Formation energy: −2.535 eV per atom, from bcc K (space group Im-3m), Si (space group Fd-3m) and O₂ molecules.", "Cohesive energy: 5.00 eV per atom, from free atoms. The elements' own are K 0.85, Si 4.67, O 2.81.", "Magnetism: no moments survive from a start with parallel spins.", "Band gap (r²SCAN): 4.54 eV, indirect, from the zone-boundary point k = (0, 0.5, 0.5) to Γ. The least direct gap is 4.55 eV, at Γ. Here k is in the reciprocal axes of the conventional cell."]}, "run_times": {"this_calculation": ["The learned potential PET-MAD, first guess at the structure, which DFT may not use (72 atoms): 20 s on 4 vCPUs (AMD EPYC).", "VASP, r²SCAN single point, 2 runs (72 atoms): 12 min (4 k-points, spin-polarised, light settings) and 31 min (20 k-points) on 16 vCPUs.", "The learned potential PET-OMat, finite-difference Hessian to precondition DFT's relaxation (72 atoms): 30 s on 4 vCPUs (AMD EPYC).", "VASP, r²SCAN relaxation (72 atoms, 4 k-points, 5 steps): 33 min on 16 vCPUs (Intel Xeon).", "VASP, r²SCAN single point with band energies (72 atoms, 8 k-points, bands at 57 k-points): 2.2 h on 16 vCPUs (AMD EPYC).", "Together these used 56 vCPU-hours."]}}